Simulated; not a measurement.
{"material": "amorphous SiO₂/largely crystalline HfO₂ with an oxide layer of 75% Pa and 25% V", "family": "dipole layers between amorphous silica and largely crystalline hafnia", "design": {"dopant": "V", "codopant": "Pa", "share": 75}, "added_cations_1e14_per_cm2": {"Pa": 5.44, "V": 1.81}, "method": "Learned potentials made this structure. NEP89 quenched the two films, and PET-MAD relaxed them, and then, with every mass set to 25 u, melted the middle of the stack at 5000 K, held it at 3200 K for 4.5 ps, cooled it to 1400 K in 9 ps and then to 100 K, and relaxed it. r²SCAN at 500 eV (PAW, Γ point, dipole correction) then relaxed it for up to 12 steps, towards 0.12 eV/Å. Atoms tagged 0 stayed where the potentials put them, and those tagged 2 moved as one body. The undoped stacks' and crystalline oxides' values were calculated beforehand in the DFT code, with the same PAW files. A threshold shift is the vacuum step of a blank, which is the same stack with a layer of HfO₂, less this stack's.", "check_against_measurements": "This method missed its check: for six elements, differences between mean shifts were 0.32 V off, where 0.25 was allowed and predicting no change gives 0.44. That supports a large change's direction, and not its size. The other quantities are unchecked. No measured shift was compared for Pa. No measured shift was compared for V.", "limits": "There is no silicon channel, gate metal or fixed charge, and the layer was put at the interface by hand. The potentials have no explicit long-range electrostatics. PET-MAD's energies favour large dipoles more than r²SCAN's do, so it probably exaggerates differences between layers. The slab's free faces can set its gap. The melt's height is fixed by an assumed volume for each oxide, which the added thickness mostly repeats.", "note": "This is one small glass. Its step scatters from glass to glass by 0.6 to 1.2 V, depending on the layer, so only the mean of many is a prediction. A state's shares are as the DFT code divides it among the atoms, and another division would give other shares.", "zero_of_the_shifts": "The blank only adds HfO₂ to HfO₂, which should shift nothing, yet its vacuum step lies 0.26 ± 0.05 V from that of the stack with no layer, for an unknown cause. So the zero of these shifts is unsure by about that much, and those from the blank were mostly more negative than the measured ones.", "threshold_shift_of_all_cells_V": {"mean": -0.267, "standard_error": 0.06, "cells": 127, "mean_from_the_stack_with_no_layer": -0.001}, "r2SCAN": {"vacuum_step_hafnia_less_silica_eV": -1.865, "slab_gap_eV": 2.611, "highest_filled_state_shares": {"O": 0.78, "Si": 0.0, "Hf": 0.02, "Pa": 0.19, "V": 0.01}, "lowest_empty_state_shares": {"O": 0.2, "Si": 0.0, "Hf": 0.01, "Pa": 0.35, "V": 0.43}, "threshold_shift_V": 0.575, "largest_force_left_eV_per_angstrom": 1.336, "dopants": {"Pa": {"effective_coordination_number": 5.78, "oxygen_bond_angstrom": 2.195, "share_of_its_oxygens_on_Si": 0.37, "share_of_its_oxygens_on_Hf": 0.43}, "V": {"effective_coordination_number": 3.89, "oxygen_bond_angstrom": 1.717, "share_of_its_oxygens_on_Si": 0.25, "share_of_its_oxygens_on_Hf": 0.25}}, "Si_O_Si_bridges": 40, "oxygens_on_one_Si": 16, "O_O_bonds": 0}, "structure_from_the_learned_potentials": {"cell_angstrom": [10.5, 10.5, 30.0], "elements": "O Si O Si O O O Si Si Si Si O O O O O O O Si O O O O O O O O Si Si O O O Si Si Si Si O O O O O Si O Si Si O O Si O O O Si Si Si O O Si O O O O O O O O O O Si Si O O Si O O O Hf Hf O O O O Hf Hf O O Hf O O O Hf Hf O Hf O O O O O O Hf Hf Hf O Hf Hf O O O O O O O O O Hf Hf Hf O O O O Hf Hf O O O Hf O O Hf O Hf Hf O Hf O O O O Hf O O O O O O Pa O O O O O O O O O Pa O Pa V O Pa O Pa O O Pa O O O O V", "tags": "0001110010001000011100110010001011000011000011100001111111001111101111101221112211222212211111211122221112111111111222212222221111212121221222221111111111111111111111111111", "positions_angstrom": [[5.39, 8.342, 5.93], [2.246, 3.444, 6.014], [2.34, 6.485, 7.998], [1.858, 8.867, 11.802], [9.126, 5.251, 10.816], [2.295, 0.647, 14.282], [1.194, 2.421, 5.296], [0.856, 8.887, 6.512], [7.755, 4.681, 10.169], [4.861, 2.137, 6.628], [2.404, 6.354, 6.369], [0.125, 1.775, 7.621], [8.956, 10.164, 10.979], [1.341, 10.381, 6.075], [5.27, 7.155, 8.246], [6.27, 3.005, 6.64], [5.158, 4.375, 8.489], [3.222, 3.949, 10.086], [2.628, 4.016, 11.618], [3.48, 4.758, 12.753], [3.773, 2.955, 5.721], [7.704, 4.504, 8.524], [7.757, 7.688, 12.164], [4.396, 6.173, 15.374], [3.962, 6.274, 6.0], [1.108, 8.76, 8.11], [2.239, 8.105, 10.378], [6.443, 4.4, 7.493], [5.823, 9.786, 6.544], [7.312, 9.922, 5.955], [7.001, 0.757, 9.741], [1.628, 7.661, 5.774], [6.369, 7.081, 11.585], [6.649, 1.892, 10.822], [0.986, 2.712, 8.601], [5.941, 8.342, 9.101], [6.418, 5.698, 6.501], [5.719, 9.681, 8.172], [1.552, 1.744, 9.74], [0.601, 8.128, 12.552], [4.353, 1.982, 8.18], [0.433, 1.247, 6.118], [5.031, 0.62, 6.07], [8.786, 10.09, 6.508], [1.324, 1.48, 11.323], [5.461, 8.088, 10.637], [3.174, 9.092, 12.756], [1.553, 7.498, 9.012], [9.752, 8.802, 6.244], [9.444, 0.815, 5.656], [1.853, 4.984, 5.679], [6.081, 0.003, 15.314], [0.138, 5.156, 10.268], [3.452, 10.049, 14.061], [10.353, 1.923, 11.854], [6.68, 7.135, 17.327], [1.669, 0.578, 19.657], [5.174, 2.47, 10.566], [0.121, 3.906, 9.249], [8.699, 10.322, 8.123], [7.545, 8.514, 9.389], [6.631, 5.719, 10.701], [1.302, 3.473, 14.66], [0.336, 6.58, 9.54], [2.368, 2.473, 12.068], [2.088, 3.343, 7.613], [1.243, 4.857, 11.403], [8.109, 10.054, 9.599], [4.421, 3.18, 9.315], [7.635, 3.178, 10.751], [7.314, 1.051, 15.039], [5.295, 6.881, 6.644], [0.974, 9.231, 15.77], [7.536, 0.363, 24.7], [7.208, 9.113, 22.886], [4.333, 5.536, 20.564], [6.765, 0.116, 18.731], [0.462, 5.688, 18.992], [9.976, 0.368, 24.649], [4.679, 9.119, 22.69], [5.424, 6.725, 12.843], [8.154, 6.002, 16.513], [0.845, 3.863, 23.175], [2.285, 3.862, 24.701], [4.726, 7.368, 24.648], [8.681, 5.613, 24.275], [1.404, 3.275, 17.508], [7.536, 3.863, 24.704], [1.958, 2.113, 22.887], [9.579, 2.317, 20.53], [6.984, 7.319, 19.414], [6.291, 8.882, 15.207], [7.132, 3.994, 19.211], [1.037, 2.059, 19.885], [2.286, 0.362, 24.701], [5.754, 0.272, 20.974], [0.856, 10.304, 20.858], [8.75, 0.521, 20.472], [7.208, 2.114, 22.888], [3.43, 5.612, 24.276], [3.431, 9.111, 24.275], [6.095, 3.864, 23.176], [3.281, 0.46, 20.117], [9.662, 5.716, 20.572], [9.598, 9.087, 20.517], [1.958, 9.113, 22.887], [5.505, 8.934, 19.003], [5.717, 7.397, 21.063], [3.102, 8.026, 17.927], [7.191, 4.04, 17.065], [8.887, 2.82, 18.653], [0.483, 4.077, 21.032], [2.961, 5.58, 19.082], [3.199, 7.503, 20.697], [4.726, 2.106, 20.587], [0.844, 0.363, 23.176], [8.682, 2.114, 24.277], [9.976, 3.868, 24.645], [9.93, 2.12, 22.691], [8.459, 7.365, 20.895], [7.536, 7.363, 24.701], [0.846, 7.363, 23.173], [8.681, 9.113, 24.276], [2.285, 7.362, 24.699], [9.93, 9.122, 22.689], [9.929, 5.622, 22.69], [4.389, 9.104, 20.638], [3.771, 1.974, 16.767], [7.873, 6.29, 14.604], [1.757, 7.283, 19.226], [1.958, 5.612, 22.887], [1.664, 4.019, 19.252], [6.095, 7.363, 23.175], [3.477, 9.036, 15.343], [6.095, 0.362, 23.175], [8.412, 3.985, 20.83], [7.208, 5.612, 22.889], [9.977, 7.368, 24.646], [0.152, 8.569, 18.824], [3.431, 2.112, 24.277], [4.68, 2.119, 22.692], [4.726, 3.867, 24.648], [4.726, 0.365, 24.647], [4.679, 5.622, 22.691], [8.307, 5.757, 18.874], [6.128, 2.113, 19.103], [8.881, 0.821, 12.872], [5.855, 4.303, 14.076], [10.248, 1.312, 15.993], [1.441, 0.256, 18.105], [1.415, 10.398, 11.501], [5.744, 5.565, 19.201], [6.928, 1.248, 12.279], [9.107, 2.888, 14.122], [3.351, 3.562, 20.424], [5.758, 0.053, 16.961], [8.481, 2.425, 16.433], [8.052, 9.016, 19.052], [2.025, 1.707, 16.176], [4.77, 5.428, 13.824], [9.125, 9.642, 14.143], [9.306, 7.512, 13.64], [5.792, 3.842, 21.045], [10.022, 9.568, 16.844], [9.426, 7.51, 16.238], [0.544, 7.339, 21.049], [4.754, 7.998, 16.55], [10.328, 5.554, 13.59], [4.889, 0.328, 14.238], [8.326, 0.479, 17.509], [9.645, 4.475, 16.104], [10.303, 4.123, 14.497]]}, "structure_after_r2SCAN": {"cell_angstrom": [10.5, 10.5, 30.0], "elements": "O Si O Si O O O Si Si Si Si O O O O O O O Si O O O O O O O O Si Si O O O Si Si Si Si O O O O O Si O Si Si O O Si O O O Si Si Si O O Si O O O O O O O O O O Si Si O O Si O O O Hf Hf O O O O Hf Hf O O Hf O O O Hf Hf O Hf O O O O O O Hf Hf Hf O Hf Hf O O O O O O O O O Hf Hf Hf O O O O Hf Hf O O O Hf O O Hf O Hf Hf O Hf O O O O Hf O O O O O O Pa O O O O O O O O O Pa O Pa V O Pa O Pa O O Pa O O O O V", "tags": "0001110010001000011100110010001011000011000011100001111111001111101111101221112211222212211111211122221112111111111222212222221111212121221222221111111111111111111111111111", "positions_angstrom": [[5.39, 8.342, 5.93], [2.246, 3.444, 6.014], [2.34, 6.485, 7.998], [1.865, 8.737, 11.772], [9.124, 5.292, 10.814], [2.154, 0.539, 14.231], [1.194, 2.421, 5.296], [0.856, 8.887, 6.512], [7.755, 4.676, 10.164], [4.861, 2.137, 6.628], [2.404, 6.354, 6.369], [0.125, 1.775, 7.621], [8.931, 10.045, 10.975], [1.341, 10.381, 6.075], [5.27, 7.155, 8.246], [6.27, 3.005, 6.64], [5.158, 4.375, 8.489], [3.232, 3.885, 10.077], [2.573, 3.962, 11.56], [3.43, 4.641, 12.744], [3.773, 2.955, 5.721], [7.704, 4.504, 8.524], [7.689, 7.64, 12.129], [3.822, 6.336, 15.204], [3.962, 6.274, 6.0], [1.108, 8.76, 8.11], [2.318, 7.997, 10.366], [6.443, 4.4, 7.493], [5.823, 9.786, 6.544], [7.312, 9.922, 5.955], [7.025, 0.73, 9.731], [1.628, 7.661, 5.774], [6.304, 7.027, 11.568], [6.728, 1.887, 10.801], [0.986, 2.712, 8.601], [5.941, 8.342, 9.101], [6.418, 5.698, 6.501], [5.719, 9.681, 8.172], [1.487, 1.72, 9.746], [0.5, 8.048, 12.34], [4.353, 1.982, 8.18], [0.433, 1.247, 6.118], [5.031, 0.62, 6.07], [8.786, 10.09, 6.508], [1.339, 1.349, 11.311], [5.442, 8.077, 10.632], [3.051, 8.81, 12.932], [1.553, 7.498, 9.012], [9.752, 8.802, 6.244], [9.444, 0.815, 5.656], [1.853, 4.984, 5.679], [6.002, -0.308, 15.114], [0.126, 5.182, 10.22], [3.309, 9.895, 14.117], [10.385, 1.53, 11.994], [6.241, 6.495, 16.83], [1.311, -0.142, 19.288], [5.251, 2.48, 10.557], [0.121, 3.906, 9.249], [8.699, 10.322, 8.123], [7.543, 8.473, 9.359], [6.586, 5.66, 10.708], [1.253, 3.126, 14.884], [0.3, 6.606, 9.5], [2.271, 2.45, 12.057], [2.088, 3.343, 7.613], [1.263, 4.894, 11.329], [8.106, 10.009, 9.578], [4.46, 3.161, 9.312], [7.715, 3.167, 10.731], [7.314, 0.604, 14.825], [5.295, 6.881, 6.644], [0.6, 8.052, 15.396], [7.15, -0.351, 24.248], [6.822, 8.399, 22.434], [3.988, 4.846, 20.16], [6.754, -0.434, 18.59], [0.226, 4.929, 18.607], [9.59, -0.346, 24.197], [4.293, 8.406, 22.238], [5.314, 6.664, 12.813], [7.592, 5.31, 15.844], [0.459, 3.149, 22.723], [1.899, 3.148, 24.25], [4.34, 6.654, 24.196], [8.295, 4.899, 23.823], [0.403, 2.418, 17.234], [7.15, 3.149, 24.252], [1.572, 1.399, 22.436], [9.238, 1.625, 20.196], [6.714, 6.605, 18.948], [5.995, 8.55, 14.962], [6.748, 3.331, 18.845], [0.681, 1.334, 19.521], [1.9, -0.352, 24.249], [5.353, -0.368, 20.498], [0.428, 9.615, 20.447], [8.304, -0.182, 19.975], [6.822, 1.401, 22.436], [3.044, 4.899, 23.824], [3.045, 8.398, 23.823], [5.709, 3.151, 22.725], [2.874, -0.298, 19.783], [9.33, 4.968, 20.1], [9.277, 8.324, 20.067], [1.572, 8.399, 22.435], [5.433, 8.392, 18.594], [5.398, 6.737, 20.555], [3.003, 7.918, 18.328], [7.054, 3.339, 16.643], [8.459, 2.111, 18.408], [0.136, 3.344, 20.566], [2.688, 4.931, 18.582], [2.834, 6.62, 20.588], [4.206, 1.467, 20.011], [0.458, -0.351, 22.724], [8.296, 1.4, 23.825], [9.59, 3.155, 24.194], [9.544, 1.406, 22.239], [8.117, 6.65, 20.456], [7.15, 6.649, 24.249], [0.46, 6.65, 22.721], [8.295, 8.399, 23.824], [1.899, 6.648, 24.248], [9.544, 8.408, 22.238], [9.543, 4.908, 22.238], [4.025, 8.316, 20.09], [2.868, 1.85, 17.921], [7.905, 5.591, 13.904], [1.494, 6.574, 18.976], [1.572, 4.898, 22.435], [1.469, 3.247, 18.855], [5.709, 6.649, 22.724], [3.211, 9.237, 15.636], [5.709, -0.351, 22.723], [8.058, 3.308, 20.471], [6.822, 4.898, 22.437], [9.591, 6.654, 24.194], [-0.064, 7.866, 18.421], [3.045, 1.398, 23.825], [4.294, 1.405, 22.241], [4.34, 3.153, 24.196], [4.34, -0.349, 24.196], [4.293, 4.908, 22.24], [7.989, 5.059, 18.443], [5.806, 1.474, 18.715], [8.824, 0.47, 12.936], [5.669, 4.531, 14.516], [10.237, 0.541, 15.557], [1.088, -0.392, 17.689], [1.729, 10.308, 11.417], [5.438, 4.9, 18.769], [7.006, 1.219, 12.244], [9.125, 2.538, 14.091], [2.896, 3.068, 20.413], [5.655, -0.328, 16.742], [8.638, 1.931, 16.291], [7.903, 8.254, 18.492], [1.683, 1.246, 16.19], [4.53, 5.502, 13.838], [8.996, 9.155, 14.093], [9.321, 7.11, 13.432], [5.415, 3.136, 20.57], [9.744, 8.814, 16.474], [8.788, 6.939, 15.834], [0.161, 6.644, 20.615], [4.582, 7.922, 16.51], [10.612, 5.277, 13.612], [4.777, 0.152, 14.112], [8.292, -0.089, 17.19], [9.479, 4.202, 15.955], [10.309, 3.842, 14.459]]}, "run_times": ["melt and quench of 2 cells with the learned potential PET-MAD, 64 runs (172 atoms): 1,989 to 6,439 s each on 4 vCPUs (AMD EPYC, Intel Xeon).", "r²SCAN relaxation, 128 runs (172 atoms): 423 to 2,079 s each on 16 vCPUs (AMD EPYC, Intel Xeon).", "HSE06 single point, 4 runs (172 atoms): 623 to 1,666 s each on 16 vCPUs (AMD EPYC, Intel Xeon)."]}